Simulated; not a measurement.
{"material": "amorphous SiO₂/largely crystalline HfO₂ with an oxide layer of 75% Sc and 25% Be", "family": "dipole layers between amorphous silica and largely crystalline hafnia", "design": {"dopant": "Be", "codopant": "Sc", "share": 75}, "added_cations_1e14_per_cm2": {"Be": 1.81, "Sc": 5.44}, "method": "Learned potentials made this structure. NEP89 quenched the two films, and PET-MAD relaxed them, and then, with every mass set to 25 u, melted the middle of the stack at 5000 K, held it at 3200 K for 4.5 ps, cooled it to 1400 K in 9 ps and then to 100 K, and relaxed it. r²SCAN at 500 eV (PAW, Γ point, dipole correction) then relaxed it for up to 12 steps, towards 0.12 eV/Å. Atoms tagged 0 stayed where the potentials put them, and those tagged 2 moved as one body. The undoped stacks' and crystalline oxides' values were calculated beforehand in the DFT code, with the same PAW files. A threshold shift is the vacuum step of a blank, which is the same stack with a layer of HfO₂, less this stack's.", "check_against_measurements": "This method missed its check: for six elements, differences between mean shifts were 0.32 V off, where 0.25 was allowed and predicting no change gives 0.44. That supports a large change's direction, and not its size. The other quantities are unchecked. No measured shift was compared for Be. Measured with Sc alone, in other stacks: −0.05 V for a whole film of its oxide, with fixed charge taken out (Adachi et al., ECS Transactions 11(4), 157, 2007).", "limits": "There is no silicon channel, gate metal or fixed charge, and the layer was put at the interface by hand. The potentials have no explicit long-range electrostatics. PET-MAD's energies favour large dipoles more than r²SCAN's do, so it probably exaggerates differences between layers. The slab's free faces can set its gap. The melt's height is fixed by an assumed volume for each oxide, which the added thickness mostly repeats.", "note": "This is one small glass. Its step scatters from glass to glass by 0.6 to 1.2 V, depending on the layer, so only the mean of many is a prediction. A state's shares are as the DFT code divides it among the atoms, and another division would give other shares.", "zero_of_the_shifts": "The blank only adds HfO₂ to HfO₂, which should shift nothing, yet its vacuum step lies 0.26 ± 0.05 V from that of the stack with no layer, for an unknown cause. So the zero of these shifts is unsure by about that much, and those from the blank were mostly more negative than the measured ones. This layer's mean shift is negative from the blank and positive from the stack with no layer, so the calculation doesn't show which way it moves a threshold.", "threshold_shift_of_all_cells_V": {"mean": -0.103, "standard_error": 0.061, "cells": 128, "mean_from_the_stack_with_no_layer": 0.162}, "r2SCAN": {"vacuum_step_hafnia_less_silica_eV": -1.166, "slab_gap_eV": 4.163, "highest_filled_state_shares": {"Si": 0.0, "O": 0.95, "Hf": 0.05, "Be": 0.0, "Sc": 0.0}, "lowest_empty_state_shares": {"Si": 0.01, "O": 0.18, "Hf": 0.02, "Be": 0.0, "Sc": 0.78}, "threshold_shift_V": -0.101, "largest_force_left_eV_per_angstrom": 0.085, "dopants": {"Be": {"effective_coordination_number": 2.95, "oxygen_bond_angstrom": 1.535, "share_of_its_oxygens_on_Si": 0.2, "share_of_its_oxygens_on_Hf": 0.4}, "Sc": {"effective_coordination_number": 4.68, "oxygen_bond_angstrom": 2.06, "share_of_its_oxygens_on_Si": 0.38, "share_of_its_oxygens_on_Hf": 0.62}}, "Si_O_Si_bridges": 41, "oxygens_on_one_Si": 14, "O_O_bonds": 0}, "structure_from_the_learned_potentials": {"cell_angstrom": [10.5, 10.5, 28.0], "elements": "Si O Si O O O O O O Si O O Si O O O Si O O O Si O O O Si O O O O O Si O Si Si Si Si Si Si O O O O O Si Si O O O Si O O Si O Si Si O O Si O Si O O O O Si O O O O O Si O O O O Hf O O O O Hf O O Hf O Hf Hf O O O O O Hf O Hf O Hf O Hf Hf Hf O Hf O Hf O Hf O Hf O O Hf O O Hf O Hf O O O O O O Hf Hf Hf Hf O O O O Hf O O O O O O O O O Hf O O Be O Sc O O O O Sc O O O Sc O O Sc Sc Sc Be O", "tags": "1101011001111011100000001111101011110001110010010010100110011011100100011222211212221212111121121112121222112221121122111211122112222222111122121111111111111111111", "positions_angstrom": [[7.88, 6.51, 14.496], [8.478, 0.676, 12.159], [9.562, 9.841, 6.298], [0.214, 8.348, 11.855], [8.583, 8.67, 5.69], [1.708, 4.446, 11.621], [1.19, 2.114, 15.184], [3.155, 3.699, 7.854], [9.185, 4.072, 5.594], [2.233, 5.75, 10.828], [3.36, 0.43, 9.571], [1.475, 9.081, 9.746], [8.108, 8.204, 9.332], [2.905, 9.26, 7.586], [3.988, 8.329, 9.8], [5.952, 3.279, 10.091], [2.932, 9.455, 9.158], [1.441, 1.63, 7.289], [7.373, 2.01, 5.773], [2.531, 6.176, 7.303], [7.741, 3.559, 6.225], [5.068, 5.57, 7.583], [2.299, 7.861, 5.363], [6.284, 1.317, 8.045], [5.274, 0.283, 15.652], [1.278, 2.88, 9.583], [9.676, 7.952, 9.275], [5.5, 4.674, 12.719], [5.918, 0.253, 11.219], [8.574, 0.166, 7.315], [7.39, 10.244, 11.322], [7.752, 3.458, 7.88], [3.994, 7.994, 11.381], [6.953, 2.537, 9.0], [5.829, 3.377, 11.811], [8.584, 2.214, 11.503], [7.122, 0.737, 6.788], [2.515, 6.272, 5.686], [0.587, 4.054, 7.309], [5.378, 1.118, 17.098], [4.621, 2.375, 12.227], [3.404, 5.448, 9.74], [2.121, 0.061, 5.385], [1.067, 1.28, 5.72], [6.962, 7.427, 11.87], [4.037, 5.784, 5.209], [10.129, 0.573, 5.386], [0.989, 6.459, 10.112], [3.575, 5.255, 8.138], [0.416, 9.106, 6.81], [7.41, 3.042, 12.225], [7.108, 8.424, 6.389], [9.496, 6.383, 14.697], [5.492, 5.781, 6.023], [1.964, 9.177, 6.26], [7.922, 9.693, 9.922], [7.46, 8.94, 12.383], [1.657, 3.068, 8.025], [7.347, 8.009, 7.949], [1.144, 2.968, 11.184], [7.44, 7.154, 10.377], [6.373, 9.893, 6.23], [2.866, 6.883, 11.843], [1.97, 10.487, 14.011], [0.431, 7.983, 10.299], [0.985, 2.749, 5.011], [1.237, 5.369, 5.138], [8.175, 1.977, 9.947], [6.233, 7.219, 5.757], [6.572, 4.59, 5.697], [0.334, 4.105, 5.708], [7.688, 6.48, 12.903], [9.356, 6.38, 17.258], [2.351, 8.114, 21.168], [0.588, 3.181, 22.984], [4.1, 7.0, 21.455], [5.846, 5.594, 20.969], [0.603, 1.551, 19.293], [4.663, 9.301, 15.935], [7.604, 0.374, 22.92], [4.003, 7.906, 17.206], [4.096, 3.185, 22.982], [0.595, 0.372, 22.926], [4.094, 1.749, 21.457], [3.166, 4.017, 14.426], [0.6, 6.998, 21.462], [9.237, 5.24, 18.972], [7.592, 3.183, 22.979], [0.307, 4.492, 15.975], [2.188, 6.74, 17.289], [10.098, 9.168, 14.694], [4.097, 1.499, 19.341], [9.343, 4.333, 22.557], [1.875, 9.367, 17.043], [5.848, 5.395, 18.849], [2.339, 0.337, 20.972], [0.761, 2.823, 17.141], [4.288, 1.257, 14.817], [5.797, 0.249, 18.898], [2.342, 4.332, 22.557], [2.326, 0.084, 18.822], [5.844, 2.865, 21.162], [9.511, 0.298, 18.783], [4.093, 5.624, 22.923], [0.59, 1.747, 21.455], [4.107, 8.432, 22.983], [7.658, 7.783, 17.414], [0.605, 6.644, 19.377], [5.845, 4.334, 22.551], [7.6, 8.433, 22.981], [5.851, 8.117, 21.16], [5.09, 4.859, 14.755], [0.4, 4.166, 18.701], [9.343, 5.593, 20.976], [2.332, 5.396, 18.851], [7.645, 1.156, 19.266], [9.353, 9.585, 22.552], [9.354, 8.115, 21.168], [4.225, 4.184, 19.047], [3.97, 6.717, 19.229], [6.714, 9.276, 18.111], [0.605, 8.43, 22.989], [5.787, 6.825, 17.4], [4.071, 2.769, 17.6], [2.716, 2.069, 13.942], [7.596, 1.749, 21.451], [5.853, 9.582, 22.552], [7.666, 6.818, 19.29], [0.639, 9.499, 19.279], [5.848, 0.34, 20.969], [7.591, 5.626, 22.929], [7.6, 7.0, 21.456], [4.097, 0.374, 22.925], [2.341, 2.861, 21.172], [9.349, 0.34, 20.965], [2.337, 5.589, 20.973], [2.401, 1.511, 17.35], [4.032, 9.435, 18.663], [5.248, 3.86, 16.47], [7.57, 7.964, 15.222], [0.594, 5.622, 22.934], [2.352, 9.583, 22.557], [9.262, 9.062, 17.62], [9.342, 2.867, 21.163], [10.442, 7.632, 14.61], [6.76, 0.195, 15.004], [0.917, 0.071, 15.666], [10.075, 2.808, 11.64], [4.036, 6.393, 15.424], [2.041, 1.882, 11.982], [7.052, 5.374, 15.195], [2.159, 5.528, 15.452], [10.023, 1.159, 16.984], [2.517, 4.087, 17.2], [7.522, 4.301, 18.698], [0.526, 8.056, 17.92], [5.376, 7.439, 11.954], [3.495, 9.318, 12.167], [8.18, 9.7, 14.238], [1.725, 8.737, 13.133], [4.014, 0.7, 11.35], [9.819, 5.582, 16.001], [1.405, 7.248, 14.506]]}, "structure_after_r2SCAN": {"cell_angstrom": [10.5, 10.5, 28.0], "elements": "Si O Si O O O O O O Si O O Si O O O Si O O O Si O O O Si O O O O O Si O Si Si Si Si Si Si O O O O O Si Si O O O Si O O Si O Si Si O O Si O Si O O O O Si O O O O O Si O O O O Hf O O O O Hf O O Hf O Hf Hf O O O O O Hf O Hf O Hf O Hf Hf Hf O Hf O Hf O Hf O Hf O O Hf O O Hf O Hf O O O O O O Hf Hf Hf Hf O O O O Hf O O O O O O O O O Hf O O Be O Sc O O O O Sc O O O Sc O O Sc Sc Sc Be O", "tags": "1101011001111011100000001111101011110001110010010010100110011011100100011222211212221212111121121112121222112221121122111211122112222222111122121111111111111111111", "positions_angstrom": [[8.009, 6.427, 14.414], [8.556, 0.609, 12.115], [9.562, 9.841, 6.298], [0.229, 8.308, 11.832], [8.583, 8.67, 5.69], [1.759, 4.417, 11.643], [1.288, 2.074, 15.063], [3.155, 3.699, 7.854], [9.185, 4.072, 5.594], [2.255, 5.721, 10.828], [3.407, 0.39, 9.561], [1.545, 9.026, 9.781], [8.171, 8.171, 9.297], [2.905, 9.26, 7.586], [4.049, 8.277, 9.735], [5.999, 3.257, 10.116], [2.979, 9.416, 9.154], [1.441, 1.63, 7.289], [7.373, 2.01, 5.773], [2.531, 6.176, 7.303], [7.741, 3.559, 6.225], [5.068, 5.57, 7.583], [2.299, 7.861, 5.363], [6.284, 1.317, 8.045], [5.382, 0.23, 15.594], [1.286, 2.89, 9.58], [9.743, 7.944, 9.209], [5.601, 4.615, 12.771], [5.994, 0.252, 11.189], [8.574, 0.166, 7.315], [7.445, 10.193, 11.298], [7.752, 3.458, 7.88], [4.071, 7.937, 11.315], [6.981, 2.52, 9.003], [5.897, 3.332, 11.834], [8.642, 2.158, 11.483], [7.122, 0.737, 6.788], [2.515, 6.272, 5.686], [0.587, 4.054, 7.309], [5.522, 1.075, 17.033], [4.673, 2.344, 12.249], [3.425, 5.431, 9.74], [2.121, 0.061, 5.385], [1.067, 1.28, 5.72], [7.028, 7.359, 11.812], [4.037, 5.784, 5.209], [10.129, 0.573, 5.386], [1.0, 6.406, 10.111], [3.575, 5.255, 8.138], [0.416, 9.106, 6.81], [7.467, 2.958, 12.234], [7.108, 8.424, 6.389], [9.629, 6.336, 14.576], [5.492, 5.781, 6.023], [1.964, 9.177, 6.26], [7.975, 9.65, 9.901], [7.482, 8.88, 12.344], [1.657, 3.068, 8.025], [7.347, 8.009, 7.949], [1.19, 2.941, 11.183], [7.55, 7.092, 10.335], [6.373, 9.893, 6.23], [2.904, 6.874, 11.81], [2.141, 10.449, 13.935], [0.462, 7.94, 10.28], [0.985, 2.749, 5.011], [1.237, 5.369, 5.138], [8.223, 1.959, 9.924], [6.233, 7.219, 5.757], [6.572, 4.59, 5.697], [0.334, 4.105, 5.708], [7.754, 6.402, 12.833], [9.47, 6.28, 17.137], [2.458, 7.95, 21.062], [0.694, 3.016, 22.877], [4.206, 6.836, 21.348], [5.952, 5.43, 20.863], [0.727, 1.413, 19.202], [4.729, 9.267, 15.844], [7.711, 0.21, 22.814], [4.147, 7.822, 17.126], [4.202, 3.02, 22.875], [0.701, 0.207, 22.82], [4.2, 1.585, 21.35], [3.359, 3.94, 14.476], [0.706, 6.833, 21.355], [9.327, 5.134, 18.861], [7.698, 3.019, 22.873], [0.466, 4.46, 15.833], [2.321, 6.663, 17.185], [10.222, 9.115, 14.606], [4.188, 1.361, 19.232], [9.449, 4.169, 22.45], [1.942, 9.301, 16.955], [5.91, 5.182, 18.65], [2.445, 0.173, 20.865], [0.874, 2.758, 17.0], [4.409, 1.267, 14.818], [5.891, 0.106, 18.796], [2.448, 4.168, 22.45], [2.405, -0.022, 18.716], [5.95, 2.701, 21.055], [9.62, 0.191, 18.679], [4.199, 5.46, 22.816], [0.696, 1.583, 21.348], [4.213, 8.268, 22.877], [7.754, 7.661, 17.333], [0.714, 6.52, 19.267], [5.951, 4.17, 22.444], [7.706, 8.269, 22.875], [5.957, 7.953, 21.053], [5.241, 4.802, 14.814], [0.468, 4.048, 18.563], [9.449, 5.429, 20.869], [2.437, 5.295, 18.755], [7.746, 0.983, 19.166], [9.459, 9.421, 22.446], [9.46, 7.951, 21.061], [4.262, 4.021, 19.061], [4.089, 6.572, 19.103], [6.732, 9.178, 17.856], [0.711, 8.266, 22.882], [5.898, 6.715, 17.286], [4.155, 2.66, 17.56], [2.858, 2.04, 13.877], [7.702, 1.585, 21.344], [5.959, 9.418, 22.445], [7.774, 6.7, 19.173], [0.738, 9.373, 19.19], [5.954, 0.176, 20.863], [7.697, 5.462, 22.822], [7.706, 6.836, 21.349], [4.203, 0.21, 22.818], [2.448, 2.697, 21.065], [9.455, 0.176, 20.858], [2.443, 5.425, 20.867], [2.494, 1.42, 17.236], [4.121, 9.32, 18.58], [5.407, 3.993, 16.704], [7.675, 7.876, 15.127], [0.7, 5.458, 22.827], [2.458, 9.418, 22.45], [9.33, 8.954, 17.572], [9.448, 2.703, 21.056], [10.564, 7.586, 14.492], [6.851, 0.136, 14.912], [1.042, 0.022, 15.579], [10.126, 2.762, 11.64], [4.183, 6.358, 15.321], [2.112, 1.851, 11.933], [7.241, 5.264, 15.144], [2.281, 5.501, 15.368], [10.151, 1.066, 16.884], [2.631, 3.995, 17.126], [7.642, 4.163, 18.626], [0.618, 7.955, 17.82], [5.441, 7.33, 11.851], [3.614, 9.273, 12.097], [8.277, 9.622, 14.188], [1.82, 8.717, 13.047], [4.085, 0.672, 11.318], [9.943, 5.517, 15.874], [1.532, 7.216, 14.408]]}, "run_times": ["melt and quench of 2 cells with the learned potential PET-MAD, 64 runs (163 atoms): 2,626 to 5,977 s each on 4 vCPUs (AMD EPYC, Intel Xeon).", "r²SCAN relaxation, 128 runs (163 atoms): 97 to 1,027 s each on 16 vCPUs (AMD EPYC, Intel Xeon).", "HSE06 single point, 4 runs (163 atoms): 608 to 987 s each on 16 vCPUs (AMD EPYC, Intel Xeon)."]}